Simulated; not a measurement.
{"formula": "Ti3AlC2", "space_group": "P6_3/mmc", "property": "dilute substitutional solute", "of": {"solute": "Co"}, "method": {"name": "r²SCAN supercell, relaxed in a fixed cell and corrected for its strain", "program": "dft", "known_error": "In pure non-magnetic metals, plain r²SCAN missed 22 measured heats of solution by 0.13 eV on average and up to 0.5, 32 changes of volume by 0.6 Å³ and up to 3.8, with transition metals' the worst, and 18 bindings with a vacancy by 0.07 eV and up to 0.2, and all three heats at saturation were 0.3 to 0.7 eV too high; no compound was checked."}, "notes": ["One atom of Co took the place of one of Al or C or Ti in a supercell of 108 atoms that repeats every 9.2 Å, and the atoms were relaxed in the fixed cell. Each of four unlike sites was calculated.", "An element's sites are numbered in the order in which the structure lists them."], "caution": "Some of these results are doubtful; see the notes after them.", "values": {"replaces": "Al", "heat_of_solution_from_its_element_eV": 1.1, "chemical_potential_of_the_replaced_atom_for_that_heat_from_its_element_eV": -0.78, "heat_of_solution_at_saturation_eV": 1.76, "change_of_volume_Å3_per_solute_atom": -2.4, "solute_moment_μB": 1.9}, "structure": {"cell": {"a": 3.069, "c": 18.631}, "sites": [["Ti", "2a", 0, 0, 0], ["Ti", "4f", "1/3", "2/3", 0.1271], ["Al", "2b", 0, 0, 0.25], ["C", "4f", "1/3", "2/3", 0.5694]], "relaxed_in": "r²SCAN", "starting_structure": "a calculated one from the Materials Project"}, "ground_state": {"method": "r²SCAN", "program": "dft", "energy_above_hull_meV_per_atom": 0, "magnetic_order": "none"}, "notes_on_the_results": {"notes": ["Its heat of solution on Al is 1.10 eV, counted from ferromagnetic fcc Co (space group Fm-3m, lower in r²SCAN than its usual form). That is for the growth of the host that favours the solute most, with a chemical potential, counted from the element at 0 K, of −0.78 eV for Al, in equilibrium with solid Ti₃C₂ from Alexandria. The heat would be 1.33 eV on C, 1.50 eV on Ti2 and 3.40 eV on Ti1, in the growth that favours each. So those differences needn't be site preferences. The Co prefers the site of Al to that of C by 0.22 eV where the host is grown poorest in Al, the site of Al to that of C by 0.23 eV where it is poorest in C, and the site of Ti2 to that of Al by 0.17 eV where it is poorest in Ti. At saturation the heat on Al is 1.76 eV, with chemical potentials, counted from the elements at 0 K, of −0.66 eV for Co and −0.78 eV for Al, in equilibrium with solid Ti₆C₅ from Alexandria, solid Ti₃C₂ from Alexandria and solid Co₂TiAl from the Materials Project. That heat depends on how stable solid Ti₆C₅ and solid Ti₃C₂ really are, for which only a predicted structure was used. The higher the heat at saturation, the less dissolves. r²SCAN puts the magnetic metal Co too low in energy beside many of its compounds, so a heat that is counted from it may be some tenths of an eV too high, above all where the solute loses its moment.", "With the Co on Al, relaxing moves the nearest atoms: 6 Ti by 0.03 Å inwards; 6 Al by 0.07 Å inwards. The Co stays on the site, and as nearest neighbours has 6 Ti at 2.87 Å and 6 Al at 3.00 Å. By the cell's stress and the host's bulk modulus, each atom of Co would shrink the crystal by 2.4 Å³, or 19% of a mean atom's volume. The Co has a moment of 1.94 μB. A real solute's may fluctuate or be screened, which this calculation can't show, and its size and heat depend on it. The cell has a net moment of 1.33 μB, along the solute's.", "On C the Co would change the volume by +4.7 Å³, ends 2.78 Å off the site, has a moment of 0.88 μB, and has 3 Al at 2.26 Å and 3 Ti at 2.44 Å. On Ti2 it would change the volume by −5.7 Å³, has a moment of 1.14 μB, and has 3 C at 2.02 Å. On Ti1 it would change the volume by −0.9 Å³, has a moment of 1.99 μB, and has 6 C at 2.22 Å.", "No site between the atoms was calculated. Each cell was relaxed again after the Co had been pushed 0.3 Å off its place, so that no symmetry could hold it. That lowered the cell's energy by 1.30 eV for the lone Co on C, and the results above are for that form. A lower form may still have been missed. Zero-point motion and the entropy of vibrations are left out."]}, "run_times": {"this_property": ["Choice of a supercell: 2 s on 16 vCPUs (AMD EPYC).", "r²SCAN single point (12 atoms, 1,764 k-points): 16 s on 4 vCPUs (AMD EPYC 9R45).", "r²SCAN single point, 11 runs: from 9 s (12 atoms, 1,764 k-points) to 6.4 min (108 atoms, 196 k-points, spin-polarised) on 16 vCPUs (AMD EPYC), summing to 28 min.", "r²SCAN single point (108 atoms, 196 k-points, spin-polarised): 26 min on 32 vCPUs (Intel Xeon).", "r²SCAN relaxation in a fixed cell, 19 runs (108 atoms, 18 k-points): from 31 s (4 steps) to 17 min (spin-polarised, 14 steps) on 16 vCPUs, summing to 62 min.", "Together these used 38 vCPU-hours.", "Its runs, timed or not, include those on the perfect crystal, but not any shared ones behind its elements' energies and its competing phases."]}}